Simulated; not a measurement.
{"formula": "Y3TaO7", "space_group": "C222_1", "property": "point defect", "of": {"defect": "Zr on Y's site", "site": ["Y", "8c", 0.2328, 0.2675, 0.2579]}, "method": {"name": "r²SCAN supercell at one k-point, searched from several starting structures in PBEsol, corrected for its size, and set against HSE06's band edges", "program": "VASP 6.6.1, with our DFT code for the band edges and the permittivity, and pydefect 0.10.1 for the correction", "known_error": "Twenty donors' levels were 0.15 eV from measured ones on average, but the seven deeper than 0.1 eV were 0.4 off and the worst 1.4; formation energies were 0.5 eV off for Schottky and Frenkel pairs, nearly all in halides, and a like calculation of neutral oxygen vacancies was 0.8 eV off."}, "notes": ["Where Zr has a partly filled d or f shell, its levels are less sure, since r²SCAN misplaces such a shell.", "Only the nearest neighbours are listed, so longer bonds may be left out. In such a compound of Ta, HSE06's gap may be too wide as well as too narrow, and the levels' depths err with it. The edges' error also passes into the formation energies of charged states, and of those with a shallow or localised carrier.", "The remaining notes are on the crystal's structure and ground state.", "In a wide-gap oxide of Ti, V, Nb, Ta, Mo or W, the gap in r²SCAN is typically 0 to 15% below the measured edge of absorption, by our tests."], "caution": "Some of these results are doubtful; see the notes after them.", "values": {"host_band_gap_eV": 5.15, "stable_charges": [1], "further_charges_may_be_stable": true, "transition_levels": [], "formation_energy_with_fermi_level_at_valence_band_top_eV": {"+1": -3.46}, "formation_energy_with_fermi_level_in_mid_gap_eV": -0.89, "growth_for_these_energies": {"favours_the_defect": "most", "chemical_potentials_from_elements_at_0_K_eV": {"Zr": -2.05, "Y": -2.77}, "in_equilibrium_with": ["elemental Ta", "solid YTaO₄ from the Materials Project", "solid Y₄Zr₃O₁₂ from the Materials Project"]}}, "structure": {"cell": {"a": 7.505, "b": 10.491, "c": 7.432}, "sites": [["Y", "4a", -0.0324, 0, 0], ["Y", "8c", 0.2328, 0.2675, 0.2579], ["Ta", "4a", 0.4982, 0, 0], ["O", "4b", 0, 0.1396, 0.25], ["O", "4b", 0, 0.433, 0.25], ["O", "4b", 0, 0.8712, 0.25], ["O", "8c", 0.1804, 0.3717, 0.5425], ["O", "8c", 0.2046, 0.3772, 0.9755]], "relaxed_in": "r²SCAN", "starting_structure": "a measured one from the Crystallography Open Database"}, "ground_state": {"method": "r²SCAN", "program": "our DFT code", "energy_above_hull_meV_per_atom": 0, "magnetic_order": "none"}, "notes_on_the_results": {"notes": ["Charges from +1 to −1 were calculated, in a supercell of 66 atoms whose images lie 9.8 Å apart. There, at one mean-value k-point, away from Γ, VASP relaxed ten defect structures with PBEsol, and then, with r²SCAN, the best at each charge that the defect held. A relaxation stops, often at its first step in the second functional, once it is predicted to gain under 4 meV more in the first or 8 meV in the second, and that gain is counted. One that runs out of steps may have up to 50 meV left. The size correction (after Kumagai and Oba) uses a static permittivity of 22 to 24 by axis. Of two sites it is on the one that is lowest at a charge of +1, by 0.35 eV in PBEsol. Its other charges were started only there, and on another site its levels may differ.", "Aligned by the mean electrostatic potential, HSE06's valence-band top lies 0.73 eV below r²SCAN's, and its conduction-band bottom 0.34 eV above r²SCAN's, whose gap is 4.08 eV with the supercell's settings. These values leave out spin–orbit coupling, which narrows the ground state's gap by 0.07 eV. Unless it is said below, a deep level stays put while those edges move, so its depth changes by that edge's shift.", "At a charge of +1, it has 7 O at 2.04 to 2.38 Å, where Y had 7 O at 2.20 to 2.46 Å. At a charge of −1, it has 7 O at 2.10 to 2.28 Å, where Y had 7 O at 2.20 to 2.46 Å.", "The following capture's numbers are only for information, and aren't settled, since the energy of one of its two charges isn't. At a charge of −1 the defect can capture a hole from the valence-band top, which frees 3.89 eV. The atoms then move, by 3.7 amu^½ Å in mass-weighted distance, and give 1.07 eV to phonons, so the emission peaks at 2.82 eV. Of that relaxation, 0.28 eV is the correction for the cell's size, mostly for the ions' polarisation beyond it. The motion and its forces are only those within the cell. By the forces that set off that motion, the phonons' mean energy is 53 meV, and so the Huang–Rhys factor is 20. That makes the band 0.56 eV wide at half its height in the cold, and 0.64 eV at 300 K. The two states' parabolas cross 1.9 eV up, which is the classical barrier to capture without light. Any error in HSE06's gap passes into these energies. This capture is at the level (0/−1), 3.89 eV above the valence-band top and 1.25 eV below the conduction-band bottom. That isn't among the levels above, since the state at a charge of 0 misses being stable by 0.18 eV where it comes nearest. In that state, with one unpaired electron and 73% of the atoms' spin on two Ta, it has 7 O at 2.08 to 2.29 Å, where Y had 7 O at 2.20 to 2.46 Å.", "At a charge of −1, but for the move of the conduction-band bottom to HSE06's, electrons are bound hardly more deeply than in the perfect crystal, if at all, and may lie on the host. So that charge isn't counted. Whether a charge more negative than +1 is stable isn't known, since that turns on an energy that this method can't give.", "These numbers aren't settled, and are only for information. With the Fermi level at the valence-band top, the formation energy came out at 0.79 eV at a charge of 0 and 4.68 eV at −1. Counted from the valence-band top, the runs put the level (+1/−1) at 4.07 eV.", "O₂ is taken as no richer than at 1000 K and 1 bar, and all else is at 0 K. With the Fermi level less than 3.46 eV above the valence-band top its energy is below zero, so it would form until it had pushed the Fermi level back.", "Another form of this crystal is 1 meV per atom lower, so this one may be unstable to a distortion that this supercell can't hold."]}, "run_times": {"this_property": ["Our DFT code, r²SCAN single point (22 atoms, 36 k-points): 15 s on 4 vCPUs (AMD EPYC).", "Our DFT code, HSE06 single point with band energies (22 atoms, 3×3×3 k-mesh, bands at 4 k-points): 82 s on 16 vCPUs (AMD EPYC).", "Our DFT code, r²SCAN single point with band energies (22 atoms, 64 k-points, bands at 4 k-points): 20 s on 4 vCPUs (AMD EPYC).", "Our DFT code, r²SCAN DFPT Γ-point phonons, permittivity and Born charges with their ground state (22 atoms, 36 k-points, further k-points of its own for the field's response): 81 s on 16 vCPUs (AMD EPYC).", "pydefect, finite-size charge corrections, 10 runs: 2 to 3 s each on 4 vCPUs (AMD EPYC), summing to 25 s.", "Its runs, timed or not, include those on the perfect crystal, and any on an element, but not those behind its hull of competing phases."]}}